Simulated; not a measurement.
{"formula": "Na3U2NpS6", "space_group": "C2/m", "property": "orbital make-up of the electronic states", "method": {"name": "r²SCAN, with Löwdin's projections of the states", "program": "our DFT code", "known_error": "In our tests on 61 crystals, our DFT code and VASP agreed within 0.05 eV on a centre and 1 point on a share nine times in ten, but another choice of orbitals often changes a share by 10 to 60% of itself, and typically moves a centre by 0.1 eV, or by 0.3 for an early metal's d and 0.7 for a metal's p."}, "notes": ["Our DFT code projects the states on free atoms' orbitals, made orthogonal by Löwdin's method, and our own script averages over energy, so counts and shares are approximate.", "A shell's centre is the mean energy of the middle 80% of its filled states, over all its element's atoms, and its marks are the means around their 10% and 90% points. Its count includes its share of the bonds, so a formally empty shell has one too.", "Energies are from the Fermi level, and states are counted down to −12 eV, or −17 for U 6d, Np 6d and S 3p. A shell may have gaps between its marks, so its centre is a mean and needn't be a level. Weight in a distant band can pull a mark far out, and the centre too.", "In reality the 5f states of U and Np are much changed by spin–orbit coupling and by correlation, which are left out, so their figures are only a rough guide.", "Densities of states are of both spins, and are converged to about 5%, except beside narrow peaks and in dips. Those at the Fermi level are averaged over about 0.1 eV, so beside a steep edge they take in its tail.", "The rest of the states lies in shells that aren't named, such as most elements' outer s, or in no orbital, as between the atoms. Most metals' empty p shells aren't projected on, so their neighbours' counts and shares take in part of that weight.", "The d shells of U and Np are wide enough to take in part of the neighbours' states, so their weight in the filled states and at the Fermi level can be too high.", "The remaining notes are on the crystal's structure and ground state.", "A partly filled 5f shell has several states in r²SCAN, and a calculation can end in one that is up to 0.1 eV per atom above the lowest, with another gap and another ranking of the magnetic orders.", "The ground state's moments on uranium and neptunium are the spins alone, without the orbital moments that spin–orbit coupling brings. The real moments on uranium and neptunium, and their order, may be quite different, or they may vanish.", "r²SCAN puts the filled 5f levels of uranium and neptunium too high and the empty ones too low, which can close a gap.", "r²SCAN can give a metal moments that are too large, or that the real one lacks, and can choose the wrong order."], "caution": "The crystal's structure or ground state is in some doubt; see the notes after the results.", "structure": {"cell": {"a": 17.782, "b": 4.06, "c": 8.172, "beta": 103.71}, "sites": [["Na", "2a", 0, 0, 0], ["Na", "4i", 0.3337, 0, 0.6653], ["U", "4i", 0.3333, 0, 0.1666], ["Np", "2c", 0, 0, 0.5], ["S", "4i", 0.164, 0, 0.5925], ["S", "4i", 0.17, 0, 0.0758], ["S", "4i", 0.4962, 0, 0.2578]], "relaxed_in": "r²SCAN", "starting_structure": "a calculated one from the Alexandria database"}, "values": {"filled_shells": {"U 6d": {"electrons_per_atom": 2.1, "centre_eV": null, "lower_mark_eV": null, "upper_mark_eV": -2.2}, "U 5f": {"electrons_per_atom": 3.1, "centre_eV": -0.79, "lower_mark_eV": -3.1, "upper_mark_eV": -0.3}, "Np 6d": {"electrons_per_atom": 2.0, "centre_eV": null, "lower_mark_eV": null, "upper_mark_eV": -2.2}, "Np 5f": {"electrons_per_atom": 4.1, "centre_eV": -1.49, "lower_mark_eV": -3.0, "upper_mark_eV": -1.1}, "S 3p": {"electrons_per_atom": 4.7, "centre_eV": -4.04, "lower_mark_eV": -5.2, "upper_mark_eV": -3.2}}, "states_at_the_fermi_level_per_eV_per_atom": 0.085, "mean_states_per_eV_per_atom_in_ranges_from_the_fermi_level": {"−1.5 to 0 eV": 0.53, "−0.3 to 0 eV": 0.28, "0 to 0.3 eV": 0.11, "0 to 1.5 eV": 0.88}, "shares_at_the_fermi_level_percent": {"U 5f": 49, "U 6d": 23, "S 3p": 12, "Np 6d": 10, "Np 5f": 2, "the rest": 4}, "states_at_the_fermi_level_per_eV_per_atom_of_its_element": {"U 6d": 0.12, "U 5f": 0.25, "Np 6d": 0.1, "Np 5f": 0.025, "S 3p": 0.02}}, "ground_state": {"method": "r²SCAN", "program": "our DFT code", "energy_above_hull_meV_per_atom": 1, "magnetic_order": "antiferromagnetic", "kind_of_order_is_decided_in_this_method": false}, "notes_on_the_results": {"notes": ["Part of U 6d lies far down, among the s bands, which pull its lower mark down to −13.7 eV, and can pull its centre too, which comes out at −5.48 eV, so neither is given as a value.", "Part of Np 6d lies far down, among the s bands, which pull its lower mark down to −13.7 eV, and can pull its centre too, which comes out at −5.42 eV, so neither is given as a value.", "Within 1.5 eV of the Fermi level the density of states, per eV and atom and averaged over about 0.1 eV, is highest (1.98) at the upper end of that range. Within 1.5 eV of the Fermi level it is lowest (0.059) at −1.05 eV.", "The remaining notes are on the crystal's structure and ground state.", "The magnetic order is undecided, since the lowest states are too close to rank with confidence.", "The ground state's bands, in r²SCAN, touch or overlap only slightly, and that functional can close a real gap.", "Spin–orbit coupling takes the ground state's density of states at the Fermi level from 0.09 to 0.12 per eV per atom."]}, "run_times": {"this_property": ["Our DFT code, r²SCAN single point with density of states, with its SCF unconverged (24 atoms, 9×9×9 k-mesh, 17×17×17 k-mesh for the density of states, spin-polarised): 81 min on 16 vCPUs (Intel Xeon).", "Our DFT code, r²SCAN single point with density of states (24 atoms, 9×9×9 k-mesh, 17×17×17 k-mesh for the density of states, spin-polarised): 65 min on 32 vCPUs (Intel Xeon).", "Together these used 56 vCPU-hours."]}}